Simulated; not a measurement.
{"formula": "SrSiO3", "space_group": "C2/c", "property": "relaxed structure and ground state", "method": {"name": "PBE", "program": "dft", "in_general": "The crystal is relaxed with density functional theory in a plane-wave PAW code, using PBE, a GGA functional, with spin. DFT starts from a learned potential's guess (PET-MAD or PET-OMat) where that lies near the starting structure, and from the starting structure too where the guess goes far. A few collinear magnetic orders are tried wherever a moment survives, and the relaxation keeps the starting symmetry unless such an order lowers it. All this is at 0 K, for perfectly ordered crystals, without zero-point energy, spin–orbit coupling, a Hubbard U or long-range dispersion forces."}, "values": {"volume_Å3_per_atom": 15.34, "density_g_per_cm3": 3.54, "formation_energy_eV_per_atom": -3.012, "band_gap_eV": 4.64, "least_direct_gap_eV": 4.7, "magnetic_order": "none"}, "structure": {"cell": {"a": 12.479, "b": 7.23, "c": 10.979, "beta": 111.68}, "sites": [["Sr", "4c", 0.25, 0.25, 0], ["Sr", "8f", 0.0874, 0.239, 0.4992], ["Si", "4e", 0, 0.8309, 0.25], ["Si", "8f", 0.1238, 0.4579, 0.2464], ["O", "4e", 0, 0.3678, 0.25], ["O", "8f", 0.0472, 0.0661, 0.8894], ["O", "8f", 0.1069, 0.3105, 0.7481], ["O", "8f", 0.1274, 0.4075, 0.1053], ["O", "8f", 0.222, 0.4063, 0.3853]], "relaxed_in": "PBE", "starting_structure": "a measured one from the Crystallography Open Database", "before_relaxation": {"space_group": "C2/c", "cell": {"a": 12.333, "b": 7.146, "c": 10.885, "beta": 111.57}, "sites": [["Sr", "4c", 0.25, 0.25, 0], ["Sr", "8f", 0.0873, 0.2396, 0.4992], ["Si", "4e", 0, 0.8319, 0.25], ["Si", "8f", 0.1241, 0.4574, 0.246], ["O", "4e", 0, 0.369, 0.25], ["O", "8f", 0.0468, 0.0658, 0.8888], ["O", "8f", 0.1072, 0.3097, 0.7495], ["O", "8f", 0.1272, 0.4067, 0.1045], ["O", "8f", 0.222, 0.4059, 0.3832]]}}, "measured": ["Measured at 293 K: a = 12.333 Å, b = 7.146 Å, c = 10.885 Å and β = 111.57° (Nishi, Acta Crystallographica C, 1997; COD 2006166). The relaxed volume is 3.2% larger. In the measured cell, the relaxed fractional coordinates put every atom within 0.03 Å of its measured place."], "notes_on_the_results": {"notes": ["Relaxed SrSiO₃: space group C2/c, 30 atoms in the primitive cell, 15.34 Å³ per atom, 3.54 g/cm³", "Neighbours: Sr1 and Sr2 have 8 O at 2.47 to 2.78 Å. Si1 and Si2 have 4 O at 1.61 to 1.69 Å [SiO₄ tetrahedron, angles 105 to 125°]. O1 and O3 have 2 Si at 1.69 Å (135° apart) and 2 Sr at 2.70 to 2.72 Å. O2, O4 and O5 have 1 Si at 1.61 Å and 3 Sr at 2.47 to 2.78 Å. The shortest Si–Si distance is 3.12 Å and Sr–Si 3.35 Å.", "Formation energy: −3.012 eV per atom, from fcc Sr (space group Fm-3m), Si (space group Fd-3m) and O₂ molecules.", "Magnetism: no moments survive from a start with parallel spins.", "Band gap (PBE): 4.64 eV, indirect, from a point near k = (0, 0, 0.33) to Γ. At their nearest, the two edges' k-points lie 0.21 Å⁻¹ apart. The least direct gap is 4.70 eV, at Γ. Here k is in the reciprocal axes of the conventional cell."]}, "run_times": {"this_calculation": ["PBE single point (30 atoms, 24 k-points, spin-polarised): 20 s on 4 vCPUs (AMD EPYC).", "PBE single point (30 atoms, 75 k-points): 7 s on 16 vCPUs (AMD EPYC).", "PBE relaxation (30 atoms, 24 k-points, 6 steps): 5 s on 16 vCPUs (AMD EPYC).", "PBE single point with band energies (30 atoms, 24 k-points, bands at 52 k-points): 13 s on 16 vCPUs (AMD EPYC).", "PBE single point with band energies, 2 runs (30 atoms, 24 k-points): 14 s (bands at 11 k-points) and 19 s (bands at 16 k-points) on 4 vCPUs (AMD EPYC).", "Together these used 10 vCPU-minutes."]}}